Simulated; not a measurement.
{"formula": "YTaFe2", "space_group": "P4/mmm", "property": "plasma frequency and Fermi velocity", "method": {"name": "r²SCAN", "program": "The DFT code and BoltzTraP2 26.3.1", "known_error": "In our tests on 28 metals, its plasma frequencies missed the measured ones by 13% in the median and were mostly too high, most of all in the magnets Fe and FeSn, at 1.7 and 2.6 times the measured."}, "notes": ["BoltzTraP2 interpolated the bands from 256 irreducible k-points. The sums over the Fermi surface are at 300 K, without spin–orbit coupling. The plasma frequency is Drude's, unscreened. All electrons are taken to have one mean free path λ, which isn't calculated. Correlations that make electrons heavier are left out.", "These are the figures of the magnetic order that is given, and can change much with that order.", "The remaining notes are on the crystal's structure and ground state.", "r²SCAN puts the magnetic metals Cr, Fe and Co too low in energy beside many of their compounds, so one that has been made can seem unstable, most of all where that element is among its competing phases.", "r²SCAN can give a metal moments that are too large, or that the real one lacks, and can choose the wrong order."], "values": {"plasma_frequency_eV": 3.94, "rms_fermi_velocity_1e5_m_per_s": 3.42, "resistivity_times_mean_free_path_1e-16_ohm_m2": 13.1, "lowest_plasma_frequency_eV": 2.97, "highest_plasma_frequency_eV": 4.35, "resistivity_times_mean_free_path_along_best_axis_1e-16_ohm_m2": 11.2, "resistivity_times_mean_free_path_along_worst_axis_1e-16_ohm_m2": 20.2, "spin_polarisation_of_current_percent": 49}, "structure": {"cell": {"a": 3.265, "c": 6.652}, "sites": [["Y", "1a", 0, 0, 0], ["Ta", "1b", 0, 0, 0.5], ["Fe", "2h", 0.5, 0.5, 0.3104]], "relaxed_in": "r²SCAN", "starting_structure": "a calculated one from the Alexandria database"}, "ground_state": {"method": "r²SCAN", "program": "dft", "energy_above_hull_meV_per_atom": 213, "magnetic_order": "ferromagnetic"}, "notes_on_the_results": {"notes": ["The plasma frequency is 4.35 eV in the ab plane and 2.97 along c, with a root mean square of 3.94.", "The resistivity times λ is 11.2 × 10⁻¹⁶ Ω m² in the ab plane and 20.2 along c, with a harmonic mean of 13.1.", "The mean plasma frequency is 3.41 eV for the majority spin and 1.98 eV for the minority spin, which add in squares. In these sums the two spins have 0.28 and 0.63 states per eV and atom, with root-mean-square velocities of 5.33 and 2.06 × 10⁵ m/s. With one relaxation time, the current's spin polarisation is 49%, in favour of the majority spin."]}, "run_times": {"this_property": ["r²SCAN single point with band energies (4 atoms, 2,744 k-points, bands at 108 k-points, spin-polarised): 36 s on 4 vCPUs (Intel Xeon).", "r²SCAN single point with band energies, 2 runs (4 atoms, 2,744 k-points, spin-polarised): 12 s (bands at 256 k-points) and 24 s (bands at 320 k-points) on 16 vCPUs (Intel Xeon).", "BoltzTraP2, band interpolation and Boltzmann transport, 2 runs (4 atoms, 11 bands): 11 s (108 irreducible k-points) and 12 s (256 irreducible k-points) on 4 vCPUs (AMD EPYC).", "Together these used 14 vCPU-minutes."]}}